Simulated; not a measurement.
{"formula": "Ca2Pt4Si3Sb", "space_group": "P-4m2", "property": "Bader charges", "method": {"name": "r²SCAN, with Bader's analysis of the density", "program": "our DFT code", "known_error": "In our tests on over 100 crystals, our DFT code's and VASP's mean charges of an element differed by 0.01 e in the median, and by about 0.3 e at most, in perchlorates, where our DFT code's match a calculation with all the electrons."}, "notes": ["Sites are numbered by element in the order of the structure's list, and are given only where an element's atoms differ by 0.05 e or more.", "A Bader charge is not an oxidation state: in a salt it's usually smaller, and in an alloy it also counts how the atoms share the space.", "Our own script averages the atoms' charges, and gives any maximum of the density on a bond between two like atoms of a non-metal or metalloid to those atoms.", "Electrons between the atoms, as in an electride, count as an atom's unless the density has a maximum there.", "The values leave out spin–orbit coupling."], "values": {"mean_charges_e": {"Ca": 1.45, "Pt": -1.44, "Si": 0.8, "Sb": 0.46}, "charges_of_unlike_sites_e": {"Pt1": -1.32, "Pt2": -1.32, "Pt3": -1.56, "Si1": 0.4, "Si2": 1.0}, "mean_basin_volumes_Å3": {"Ca": 13.3, "Pt": 25.0, "Si": 13.5, "Sb": 20.2}}, "structure": {"cell": {"a": 4.306, "c": 10.087}, "sites": [["Ca", "2g", 0, 0.5, 0.2414], ["Pt", "1a", 0, 0, 0], ["Pt", "1b", 0.5, 0.5, 0], ["Pt", "2g", 0, 0.5, 0.6454], ["Si", "1c", 0.5, 0.5, 0.5], ["Si", "2g", 0, 0.5, 0.8809], ["Sb", "1d", 0, 0, 0.5]], "relaxed_in": "r²SCAN", "starting_structure": "a calculated one from the Alexandria database"}, "ground_state": {"method": "r²SCAN", "program": "our DFT code", "energy_above_hull_meV_per_atom": 87, "magnetic_order": "none"}, "run_times": {"this_property": ["Our DFT code, r²SCAN single point with Bader charges (10 atoms, 486 k-points): 41 s on 4 vCPUs (AMD EPYC)."]}}